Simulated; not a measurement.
{"formula": "Mn3Ni12Ga", "space_group": "P4/mmm", "property": "magnetic ground state among collinear orders", "method": {"name": "r²SCAN", "program": "dft", "known_error": "On metals of V to Ni other than oxides and halides in our tests, it told rightly whether a magnet has a net moment or is an antiferromagnet in 82 of 96, made strong magnets' net moments 14% too large on average, and gave moments to 13 of 22 that have no magnetic order. Its competing phases and elements may have used any of our builds. Put on one zero, their energies agreed within 0.13 meV per atom in nine of ten, but about one magnetic run in fifty ended in another state."}, "notes": ["The moments are spins alone, and a site's is that within a sphere whose radius is about 0.4 of its atom's shortest bond.", "A label such as Mn1 counts that element's sites, in the structure's order.", "Moments that are too large can reverse the polarisation's sign, as they do in iron.", "In our tests r²SCAN made most magnetic metals' net moments too large, a few by over half. A weak moment can be several times too large, and even a large one may not be real."], "caution": "Some of these results are doubtful; see the notes after them.", "structure": {"cell": {"a": 3.553, "c": 14.125}, "sites": [["Mn", "1a", 0, 0, 0], ["Mn", "2g", 0, 0, 0.2507], ["Ni", "1c", 0.5, 0.5, 0], ["Ni", "1d", 0.5, 0.5, 0.5], ["Ni", "2h", 0.5, 0.5, 0.2514], ["Ni", "4i", 0, 0.5, 0.1254], ["Ni", "4i", 0, 0.5, 0.3761], ["Ga", "1b", 0, 0, 0.5]], "relaxed_in": "r²SCAN", "starting_structure": "a calculated one from the Alexandria database"}, "values": {"magnetic_order": "ferromagnetic", "kind_of_order_is_decided_in_this_method": true, "net_moment_μB_per_formula_unit": 17.44, "magnetisation_T": 1.14, "site_moments_μB": {"Mn1": 3.53, "Mn2": 3.54, "Ni1": 0.77, "Ni2": 0.36, "Ni3": 0.72, "Ni4": 0.75, "Ni5": 0.52, "Ga": -0.04}, "spin_polarisation_at_fermi_level_percent": -36, "list_of_orders": [{"order": "parallel spins", "energy_meV_per_magnetic_atom": 0}, {"order": "spins opposed in none of the Mn1–Mn2 pairs at 3.54 Å, none of the Mn1–Mn1 pairs at 3.55 Å and all of the Mn2–Mn2 pairs at 7.04 Å", "energy_meV_per_magnetic_atom": 5.9}, {"order": "spins opposed in none of the Mn1–Mn2 pairs at 3.54 Å, 1/4 of the Mn1–Mn1 pairs at 3.55 Å and none of the Mn2–Mn2 pairs at 7.04 Å", "energy_meV_per_magnetic_atom": 46}, {"order": "spins opposed in all of the Mn1–Mn2 pairs at 3.54 Å, none of the Mn1–Mn1 pairs at 3.55 Å and none of the Mn2–Mn2 pairs at 7.04 Å", "energy_meV_per_magnetic_atom": 55}]}, "ground_state": {"method": "r²SCAN", "program": "dft", "energy_above_hull_meV_per_atom": 0}, "notes_on_the_results": {"notes": ["By their coarse meshes of k-points, the list's energies can be several meV off.", "The polarisation is averaged over about 0.1 eV, and is negative since it favours the minority spin.", "This is the lowest state found from 15 collinear starts. The list's distances and energies, per magnetic atom, are from rougher runs with fewer k-points, on the structure relaxed from parallel spins. With the full k-points, and relaxed only where that promised a gain, the best other state lies 6.6 meV per magnetic atom higher. The list leaves out further states, from +67 up. The atoms that count as magnetic here are all of the Mn and 11/12 of the Ni."]}}